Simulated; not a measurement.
{"formula": "Sr8Au2P", "space_group": "P-1", "property": "electric field gradients and quadrupole couplings", "method": {"name": "r²SCAN", "program": "dft", "known_error": "In our tests on 74 crystals, 83 quadrupole couplings of various elements lay typically 10% from the measured ones, and within 25% four times in five, though small ones can be far off."}, "notes": ["The gradients are for atoms at rest. Vzz is the tensor's principal value of largest size. A coupling is the size of eQVzz/h, for the isotope's tabulated quadrupole moment Q (Stone, IAEA, INDC(NDS)-0833, 2021). A site's number counts its element's sites in the structure's order. The gradients are calculated with harder PAW data than usual, which can change the gradients at elements other than Au by about a tenth.", "Spin–orbit coupling is left out, which can move the gradients at and beside Au. In our tests it moved some heavy elements' by next to nothing, and Bi's in Bi₂Se₃ by over half."], "caution": "Some of these results are doubtful; see the notes after them.", "values": {"sites": {"Sr1": {"Vzz_1e21_V_per_m2": -8.72, "asymmetry": 0.4, "isotope": "87Sr", "quadrupole_coupling_size_MHz": 64.3, "highest_NQR_line_MHz": 10.6}, "Sr2": {"Vzz_1e21_V_per_m2": -9.65, "asymmetry": 0.18, "isotope": "87Sr", "quadrupole_coupling_size_MHz": 71.2, "highest_NQR_line_MHz": 11.8}, "Sr3": {"Vzz_1e21_V_per_m2": -6.93, "asymmetry": 0.58, "isotope": "87Sr", "quadrupole_coupling_size_MHz": 51.1, "highest_NQR_line_MHz": 8.28}, "Sr4": {"Vzz_1e21_V_per_m2": -3.31, "asymmetry": 0.74, "isotope": "87Sr", "quadrupole_coupling_size_MHz": 24.4, "highest_NQR_line_MHz": 3.89}, "P": {"Vzz_1e21_V_per_m2": 0.82, "asymmetry": 0.72}}}, "structure": {"cell": {"a": 6.894, "b": 8.096, "c": 8.84, "alpha": 103.9, "beta": 91.1, "gamma": 97.85}, "sites": [["Sr", "2i", 0.1961, 0.8169, 0.7176], ["Sr", "2i", 0.2228, 0.8526, 0.2184], ["Sr", "2i", 0.2778, 0.3276, 0.0716], ["Sr", "2i", 0.3223, 0.3287, 0.583], ["Au", "2i", 0.1386, 0.5475, 0.3852], ["P", "1a", 0, 0, 0]], "relaxed_in": "r²SCAN", "starting_structure": "a calculated one from the Alexandria database"}, "ground_state": {"method": "r²SCAN", "program": "dft", "energy_above_hull_meV_per_atom": 74, "magnetic_order": "none"}, "notes_on_the_results": {"notes": ["By Löwdin's projections, Au's d orbitals hold 9.70 electrons, and dxy + dx²−y² − (dxz + dyz)/2 − dz² is −0.01, with z along the axis of Vzz. These counts move charge from anions to cations, so they compare only between sites with like neighbours, and to about 0.03 electron. A positive imbalance makes Vzz more positive, but uneven p orbitals, which aren't counted, often outweigh it.", "At Sr1, Sr2, Sr3, Sr4 and P, a coarser mesh of k-points may change the gradient by up to a quarter, or by 0.04 × 10²¹ V/m² where it is small."]}, "run_times": {"this_property": ["r²SCAN single point with electric field gradients, 2 runs (11 atoms, 800 eV cutoff): 47 s (200 k-points) and 92 s (420 k-points) on 16 vCPUs (AMD EPYC).", "r²SCAN single point (11 atoms, 200 k-points): 22 s on 16 vCPUs (AMD EPYC).", "Together these used 43 vCPU-minutes."]}}